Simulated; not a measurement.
{"formula": "KAgMnBr4", "space_group": "P2_1/m", "property": "magnetic ground state among collinear orders", "method": {"name": "r²SCAN+U+rVV10 (U = 1.7 eV on Mn)", "program": "dft", "known_error": "On oxides and halides with a U in our tests, it told rightly whether a magnet has a net moment or is an antiferromagnet in 158 of 184, missed measured ordered moments by 0.3 μB on average, and gave an order to 10 of 11 that really have none. Its competing phases and elements may have used any of our builds. Put on one zero, their energies agreed within 0.13 meV per atom in nine of ten, but about one magnetic run in fifty ended in another state."}, "notes": ["The moments are spins alone, and a site's is that within a sphere whose radius is about 0.4 of its atom's shortest bond.", "In our tests on five chlorides and bromides, the gap in r²SCAN with a U was up to 1.5 eV too narrow."], "caution": "Some of these results are doubtful; see the notes after them.", "values": {"magnetic_order": "antiferromagnetic", "kind_of_order_is_decided_in_this_method": true, "net_moment_μB_per_formula_unit": 0.0, "site_moments_μB": {"Mn": [4.39, -4.39]}, "list_of_orders": [{"order": "the ground state's order (spins opposed in all of the Mn–Mn pairs at 5.46 Å, all at 6.07 Å, none at 6.55 Å and all at 6.95 Å)", "energy_meV_per_magnetic_atom": -2.0}, {"order": "spins opposed in all of the Mn–Mn pairs at 5.46 Å, none at 6.07 Å, all at 6.55 Å and all at 6.95 Å", "energy_meV_per_magnetic_atom": -1.8}, {"order": "spins opposed in half of the Mn–Mn pairs at 5.46 Å, half at 6.07 Å, all at 6.55 Å and half at 6.95 Å", "energy_meV_per_magnetic_atom": -1.5}, {"order": "spins opposed in half of the Mn–Mn pairs at 5.46 Å, half at 6.07 Å, none at 6.55 Å and half at 6.95 Å", "energy_meV_per_magnetic_atom": -1.4}, {"order": "parallel spins", "energy_meV_per_magnetic_atom": 0}]}, "structure": {"cell": {"a": 6.545, "b": 7.396, "c": 8.855, "beta": 104.01}, "sites": [["K", "2e", 0.2162, 0.25, 0.0522], ["Ag", "2e", 0.1729, 0.25, 0.5274], ["Mn", "2e", 0.7652, 0.25, 0.6717], ["Br", "2e", 0.513, 0.25, 0.4118], ["Br", "2e", 0.6303, 0.25, 0.9099], ["Br", "4f", 0.0407, -0.0012, 0.7211]], "relaxed_in": "r²SCAN+U+rVV10 (U = 1.7 eV on Mn)", "starting_structure": "a calculated one from the Alexandria database"}, "ground_state": {"method": "r²SCAN+U+rVV10", "program": "dft", "energy_above_hull_meV_per_atom": 70}, "notes_on_the_results": {"notes": ["By their coarse meshes of k-points, the list's energies can be several meV off.", "Spins are opposed in all of the Mn–Mn pairs at 5.46 Å and in all at 6.07 Å. The spins form alternating (010) layers, 3.7 Å apart.", "This is the lowest state found from ten collinear starts. The list's distances and energies, per Mn, are from rougher runs with fewer k-points, on the structure relaxed from parallel spins. With the full k-points, and relaxed only where that promised a gain, this state lies 2.0 meV per Mn below parallel spins. Relaxing this order promised next to no gain, so its structure is the one to which the parallel start relaxed. The list leaves out further states, from −1.3 up."]}}